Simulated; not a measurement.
{"material": "amorphous Sc₀.₉Si₀.₁O₁.₅₅ on 4H-SiC", "family": "amorphous insulators on GaN and silicon carbide", "design": {"channel": "4H-SiC", "host": "Sc", "guest": "Si", "share": 0.1, "nitrogen": 0}, "what": "one cell of amorphous Sc₀.₉Si₀.₁O₁.₅₅", "formula": "Sc38O65Si4", "method": "Quenched from the melt with the learned potential PET-MAD, which also gave the vibrations, and relaxed with its cell in r²SCAN (our DFT code). The gap with vibrations is from one snapshot, so its difference from the gap at rest is noisy. A gap is at Γ. It passes over one filled level for every 20 anions, and up to as many empty ones that are spread over fewer than ten atoms. The number of empty levels that are passed over is 1 in r²SCAN, 0 in HSE06, and in dielectric-dependent PBE0 0 at rest and 0 in the snapshot. So those four gaps may not all end on the same level. With no empty level passed over in each, and the same filled ones, the gaps would be 4.29, 5.48, 6.21 and 5.81 eV. Our DFT code is version 0.2.0, and VASP is version 6.6.1, in our patched build r10. PET-MAD gives forces in two ways, as the gradient of its energy and by a quicker direct prediction, which needn't agree with it. This cell was quenched with the gradient, and the glasses in the method's own check against measurements with the direct forces. The optical permittivity is from r²SCAN in VASP.", "check_against_measurements": {"summary": "Barriers for holes were compared with 18 photoemission values from three groups, mostly of simple oxides on GaN. A change of insulator within one group's values was 0.63 eV off, against 1.03 eV for predicting no change, but among the metal oxides alone it was hardly better than predicting no change. Barriers for electrons failed the same check (1.6 eV off, no better than no change), and oxynitrides, the interface's own dipole and the other properties are unchecked.", "properties": {"barrier for holes": {"bar": "missed, with an error in a change of 0.63 eV, where 0.5 was allowed and predicting no change gives 1.03", "least_change_taken_as_resolved": "0.65 eV"}}, "failed": {"barrier for electrons": "an error in a change of 1.63 eV, against a bar of 0.50 and 1.60 for predicting no change"}}, "known_limit": "Against 12 measured cases on GaN and SiC, ten of this method's conduction edges were within about 0.8 eV, as often high as low. MgO's was about 3 eV too low, and that of an oxide of Al and Ti 1.5 eV too high. So a change in the barrier for electrons between insulators was no better than predicting none.", "caveats": ["By our own rule, a cell is partly crystallised if its cations' strongest Bragg peak is over half a perfect crystal's. Glassy ones have 0.15 to 0.4 of it, and some lie between.", "The hybrid's gaps of these glasses can miss those of real films by about 2 eV either way. Silica's is 9.9 eV against a measured 8.9 (Afanas'ev and Stesmans, 2000), and MgO's barriers on GaN are 2.3 eV for holes and 0.1 for electrons, against a measured 1.2 and 2.8 (Supardan and colleagues, 2019)."], "quench_ps": 14.1, "partly_crystallised": false, "density_g_cm3": 3.583, "optical_permittivity_zz": 4.042, "gap_ev": {"r2scan": 4.407, "hse06": 5.478, "dielectric_dependent_pbe0": 6.213, "dielectric_dependent_pbe0_with_vibrations": 5.814}, "cations": {"Sc": {"anions_around": 5.921, "median_bond_angstrom": 2.12}, "Si": {"anions_around": 4.0, "median_bond_angstrom": 1.623}}, "largest_force_left_ev_angstrom": 0.072, "structure_from_learned_potential": {"lattice_angstrom": [[10.989, 0.0, 0.0], [0.0, 10.989, 0.0], [0.0, 0.0, 10.989]], "sites_fractional": [["O", 0.3687, 0.1233, 0.0765], ["Sc", 0.0478, 0.3597, 0.6336], ["O", 0.9491, 0.7272, 0.8663], ["O", 0.3739, 0.3469, 0.1547], ["Sc", 0.7254, 0.6843, 0.2528], ["Sc", 0.6216, 0.8578, 0.0609], ["Sc", 0.6387, 0.1626, 0.9063], ["Sc", 0.4818, 0.6424, 0.4708], ["Sc", 0.5614, 0.7843, 0.7245], ["Sc", 0.3724, 0.4637, 0.9716], ["O", 0.1449, 0.0331, 0.0876], ["O", 0.7162, 0.6798, 0.0572], ["O", 0.4466, 0.926, 0.7244], ["O", 0.924, 0.3216, 0.5012], ["O", 0.1764, 0.4973, 0.6081], ["O", 0.3409, 0.5848, 0.1366], ["O", 0.1725, 0.9759, 0.625], ["Sc", 0.8731, 0.5904, 0.7645], ["O", 0.2649, 0.3278, 0.9208], ["O", 0.8954, 0.6406, 0.201], ["O", 0.1772, 0.2275, 0.6704], ["O", 0.6524, 0.072, 0.5173], ["O", 0.1734, 0.2913, 0.4149], ["Sc", 0.8131, 0.9186, 0.8072], ["O", 0.2158, 0.8066, 0.1957], ["O", 0.4708, 0.1561, 0.8177], ["O", 0.4313, 0.8476, 0.0709], ["O", 0.631, 0.396, 0.2959], ["O", 0.7451, 0.7743, 0.7246], ["O", 0.6972, 0.8599, 0.232], ["O", 0.7021, 0.0561, 0.7531], ["O", 0.4206, 0.24, 0.5879], ["Sc", 0.9788, 0.4788, 0.1489], ["Sc", 0.4084, 0.9918, 0.9385], ["Sc", 0.7445, 0.3211, 0.1444], ["Si", 0.4016, 0.0463, 0.3532], ["O", 0.2135, 0.8449, 0.917], ["O", 0.9373, 0.208, 0.7177], ["O", 0.7956, 0.1829, 0.0129], ["Sc", 0.1861, 0.2247, 0.0425], ["O", 0.5361, 0.663, 0.2835], ["Sc", 0.516, 0.0821, 0.643], ["Si", 0.4497, 0.2182, 0.1527], ["O", 0.0772, 0.6294, 0.0752], ["O", 0.3905, 0.0268, 0.5023], ["O", 0.9676, 0.1147, 0.2198], ["O", 0.7175, 0.2923, 0.7879], ["Sc", 0.3095, 0.571, 0.7173], ["Sc", 0.073, 0.0975, 0.7571], ["O", 0.0459, 0.0803, 0.4369], ["Sc", 0.3888, 0.7847, 0.2432], ["Sc", 0.7868, 0.7145, 0.5466], ["Sc", 0.3217, 0.8551, 0.5919], ["O", 0.4623, 0.1771, 0.3024], ["O", 0.7767, 0.5298, 0.6209], ["Sc", 0.4897, 0.4987, 0.2159], ["Sc", 0.5075, 0.3414, 0.4583], ["O", 0.0811, 0.8154, 0.4052], ["Sc", 0.0685, 0.8093, 0.759], ["O", 0.8028, 0.9067, 0.9904], ["O", 0.4296, 0.6901, 0.6509], ["Sc", 0.9909, 0.9264, 0.5145], ["Sc", 0.23, 0.4239, 0.3026], ["O", 0.2033, 0.7319, 0.6643], ["O", 0.5581, 0.7236, 0.8999], ["O", 0.7071, 0.5436, 0.8473], ["Sc", 0.2152, 0.1323, 0.5085], ["Sc", 0.099, 0.9774, 0.2613], ["O", 0.7712, 0.6049, 0.4041], ["O", 0.2323, 0.0723, 0.8766], ["Sc", 0.6329, 0.4381, 0.6995], ["O", 0.0186, 0.9652, 0.898], ["O", 0.951, 0.9488, 0.6909], ["O", 0.2798, 0.5949, 0.8905], ["Sc", 0.9251, 0.0544, 0.0571], ["Sc", 0.7814, 0.4267, 0.4368], ["Sc", 0.6602, 0.9251, 0.4091], ["Sc", 0.0643, 0.7154, 0.2499], ["Sc", 0.1217, 0.6496, 0.5148], ["Sc", 0.2396, 0.6999, 0.035], ["O", 0.4361, 0.4356, 0.7873], ["O", 0.3941, 0.469, 0.3723], ["O", 0.6055, 0.7828, 0.5184], ["Si", 0.6323, 0.608, 0.9558], ["Sc", 0.3446, 0.2728, 0.7613], ["O", 0.112, 0.3447, 0.1756], ["O", 0.4843, 0.9368, 0.307], ["Sc", 0.0055, 0.2483, 0.3412], ["O", 0.5794, 0.2409, 0.0874], ["O", 0.9832, 0.8702, 0.1576], ["O", 0.8277, 0.8727, 0.4586], ["O", 0.1106, 0.5594, 0.3443], ["Sc", 0.9045, 0.7525, 0.0438], ["O", 0.9716, 0.4417, 0.7814], ["O", 0.0294, 0.1992, 0.9483], ["O", 0.5545, 0.5061, 0.0304], ["O", 0.8737, 0.3676, 0.2713], ["Sc", 0.8927, 0.3058, 0.8848], ["O", 0.5817, 0.0018, 0.9656], ["O", 0.8536, 0.4197, 0.034], ["Sc", 0.7745, 0.1876, 0.6321], ["Si", 0.1546, 0.9729, 0.9555], ["O", 0.5285, 0.4914, 0.5587], ["O", 0.3354, 0.7501, 0.4345], ["O", 0.2587, 0.0536, 0.323], ["O", 0.971, 0.6998, 0.6162], ["O", 0.6743, 0.3158, 0.5468]]}, "structure_after_r2scan": {"lattice_angstrom": [[11.176, -0.059, 0.257], [-0.059, 10.926, 0.02], [0.257, 0.02, 10.862]], "sites_fractional": [["O", 0.3725, 0.1225, 0.0748], ["Sc", 0.0572, 0.3549, 0.6178], ["O", 0.953, 0.7061, 0.8666], ["O", 0.3768, 0.3474, 0.1546], ["Sc", 0.7193, 0.6771, 0.2477], ["Sc", 0.6326, 0.8595, 0.0593], ["Sc", 0.6429, 0.1681, 0.9007], ["Sc", 0.4745, 0.6439, 0.4746], ["Sc", 0.5512, 0.7792, 0.7271], ["Sc", 0.3783, 0.4648, 0.9699], ["O", 0.1481, 0.0371, 0.0876], ["O", 0.715, 0.6816, 0.0495], ["O", 0.4476, 0.9277, 0.7256], ["O", 0.9142, 0.3171, 0.5016], ["O", 0.1769, 0.5024, 0.5982], ["O", 0.3483, 0.5944, 0.1376], ["O", 0.1577, 0.9687, 0.6291], ["Sc", 0.8747, 0.5828, 0.7585], ["O", 0.2634, 0.333, 0.926], ["O", 0.8917, 0.6356, 0.1929], ["O", 0.1802, 0.2243, 0.6712], ["O", 0.6342, 0.0768, 0.4923], ["O", 0.1554, 0.293, 0.4285], ["Sc", 0.7799, 0.9328, 0.804], ["O", 0.2163, 0.8053, 0.1981], ["O", 0.4776, 0.1579, 0.8269], ["O", 0.4565, 0.8646, 0.0872], ["O", 0.6319, 0.4021, 0.2912], ["O", 0.7334, 0.7782, 0.7276], ["O", 0.7013, 0.8558, 0.23], ["O", 0.696, 0.0744, 0.7276], ["O", 0.4335, 0.2476, 0.5989], ["Sc", 0.9795, 0.4758, 0.1439], ["Sc", 0.4242, 0.9912, 0.9349], ["Sc", 0.7454, 0.3176, 0.1432], ["Si", 0.3975, 0.0455, 0.3617], ["O", 0.2708, 0.8638, 0.9395], ["O", 0.9438, 0.2069, 0.7149], ["O", 0.798, 0.1772, 0.0058], ["Sc", 0.1852, 0.2239, 0.0451], ["O", 0.5312, 0.6639, 0.2869], ["Sc", 0.5217, 0.0878, 0.6383], ["Si", 0.449, 0.217, 0.1526], ["O", 0.0821, 0.6278, 0.077], ["O", 0.3758, 0.0355, 0.5131], ["O", 0.9642, 0.1121, 0.2182], ["O", 0.7273, 0.3001, 0.7873], ["Sc", 0.2967, 0.5687, 0.7203], ["Sc", 0.0714, 0.0962, 0.7667], ["O", 0.0386, 0.0758, 0.4369], ["Sc", 0.387, 0.7846, 0.2427], ["Sc", 0.7793, 0.7165, 0.5481], ["Sc", 0.316, 0.8579, 0.6071], ["O", 0.456, 0.1765, 0.3038], ["O", 0.7784, 0.5298, 0.6152], ["Sc", 0.4863, 0.4985, 0.2173], ["Sc", 0.5112, 0.3426, 0.4586], ["O", 0.0735, 0.8217, 0.4], ["Sc", 0.0493, 0.8108, 0.753], ["O", 0.8184, 0.9089, 0.9847], ["O", 0.4187, 0.6888, 0.6557], ["Sc", 0.9768, 0.9219, 0.522], ["Sc", 0.2245, 0.4235, 0.314], ["O", 0.1963, 0.7321, 0.6795], ["O", 0.5463, 0.7113, 0.9024], ["O", 0.707, 0.5426, 0.8431], ["Sc", 0.1998, 0.1221, 0.5083], ["Sc", 0.0989, 0.9735, 0.2637], ["O", 0.7707, 0.6114, 0.4004], ["O", 0.2433, 0.0845, 0.8719], ["Sc", 0.629, 0.4383, 0.6992], ["O", 0.0533, 0.9426, 0.8995], ["O", 0.9353, 0.9569, 0.7069], ["O", 0.2778, 0.5901, 0.8958], ["Sc", 0.9343, 0.0481, 0.0537], ["Sc", 0.7801, 0.4323, 0.4358], ["Sc", 0.6551, 0.9224, 0.405], ["Sc", 0.0554, 0.7149, 0.2485], ["Sc", 0.1369, 0.6634, 0.5079], ["Sc", 0.2425, 0.6998, 0.0371], ["O", 0.4368, 0.4342, 0.787], ["O", 0.3893, 0.4627, 0.3779], ["O", 0.5998, 0.7786, 0.5227], ["Si", 0.6311, 0.6054, 0.9543], ["Sc", 0.3435, 0.2623, 0.7694], ["O", 0.1122, 0.3424, 0.1834], ["O", 0.4776, 0.9306, 0.3248], ["Sc", 0.9985, 0.2452, 0.3383], ["O", 0.5823, 0.2336, 0.0888], ["O", 0.9867, 0.8685, 0.1556], ["O", 0.8185, 0.8802, 0.4657], ["O", 0.1099, 0.5629, 0.3467], ["Sc", 0.908, 0.7526, 0.0386], ["O", 0.9754, 0.4389, 0.7693], ["O", 0.0315, 0.1908, 0.9434], ["O", 0.5585, 0.4987, 0.0327], ["O", 0.8711, 0.3648, 0.2688], ["Sc", 0.8973, 0.3027, 0.8798], ["O", 0.6061, 0.984, 0.9286], ["O", 0.8586, 0.4163, 0.0305], ["Sc", 0.7874, 0.2046, 0.6254], ["Si", 0.1806, 0.9752, 0.956], ["O", 0.5392, 0.4982, 0.5522], ["O", 0.3164, 0.744, 0.4485], ["O", 0.2578, 0.049, 0.3274], ["O", 0.9672, 0.7168, 0.6088], ["O", 0.6735, 0.3182, 0.546]]}, "run_times": ["r²SCAN and HSE06 on the channel's crystal in our DFT code (8 atoms): 8 s on 16 vCPUs (Intel Xeon).", "melt and quench of the insulator on the channel with PET-MAD, 10 runs (282 atoms): 779 to 1,860 s each on 16 vCPUs (AMD EPYC, Intel Xeon).", "r²SCAN relaxation of the stack in our DFT code, 10 runs (378 atoms): 153 to 546 s each on 16 vCPUs (AMD EPYC, Intel Xeon).", "melt, quench and vibrations of the glass with PET-MAD, on its energy's gradient, 6 runs (107 atoms): 3,267 to 3,553 s each on 4 vCPUs (AMD EPYC).", "r²SCAN relaxation of the glass in our DFT code, 6 runs (107 atoms): 120 to 359 s each on 16 vCPUs (AMD EPYC, Intel Xeon).", "levels of the glass in our DFT code, once with HSE06 and twice with dielectric-dependent PBE0, 6 runs (107 atoms): 250 to 1,252 s each on 16 vCPUs (AMD EPYC, Intel Xeon)."]}